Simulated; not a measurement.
{"formula": "MnTaO5", "space_group": "Pnma", "property": "Bader charges", "method": {"name": "r²SCAN+U (U = 1.7 eV on Mn), with Bader's analysis of the density", "program": "our DFT code", "known_error": "In our tests on over 100 crystals, our DFT code's and VASP's mean charges of an element differed by 0.01 e in the median, and by about 0.3 e at most, in perchlorates, where our DFT code's match a calculation with all the electrons."}, "notes": ["Sites are numbered by element in the order of the structure's list, and are given only where an element's atoms differ by 0.05 e or more.", "A Bader charge is not an oxidation state: in a salt it's usually smaller, and in an alloy it also counts how the atoms share the space.", "Our own script averages the atoms' charges, and gives any maximum of the density on a bond between two like atoms of a non-metal or metalloid to those atoms.", "The values leave out spin–orbit coupling.", "The remaining notes are on the crystal's structure and ground state.", "In our tests on oxides, the gap in r²SCAN with a U missed measured ones by 0.5 eV on average, and was about as often too wide as too narrow.", "r²SCAN+U can choose the wrong magnetic order, or give one to a crystal that really has none."], "structure": {"cell": {"a": 11.726, "b": 5.525, "c": 6.895}, "sites": [["Mn", "4c", 0.1551, 0.25, 0.4708], ["Ta", "4c", 0.4421, 0.25, 0.6613], ["O", "4a", 0, 0, 0], ["O", "4c", 0.0832, 0.25, 0.683], ["O", "4c", 0.2956, 0.25, 0.5239], ["O", "8d", 0.123, 0.5005, 0.3485]], "relaxed_in": "r²SCAN+U (U = 1.7 eV on Mn)", "starting_structure": "a guess, made by putting other elements into another crystal's structure, and relaxing or resizing it with learned potentials"}, "values": {"mean_charges_e": {"Mn": 2.08, "Ta": 3.08, "O": -1.03}, "charges_of_unlike_sites_e": {"O1": -1.15, "O2": -1.01, "O3": -1.01, "O4": -1.0}, "mean_basin_volumes_Å3": {"Mn": 7.9, "Ta": 9.1, "O": 16.8}}, "ground_state": {"method": "r²SCAN+U", "program": "our DFT code", "energy_above_hull_meV_per_atom": 223, "magnetic_order": "antiferromagnetic"}, "notes_on_the_results": {"notes": ["The basins leave out 9% of the cell, where the density is under 0.001 electrons per bohr³."]}, "run_times": {"this_property": ["Our DFT code, r²SCAN+U single point with Bader charges (28 atoms, 80 k-points, spin-polarised): 80 s on 16 vCPUs (AMD EPYC)."]}}